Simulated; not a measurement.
{"material": "amorphous SiO₂/largely crystalline HfO₂ with an oxide layer of 50% P and 50% Yb, at 3.6×10¹⁴ cations/cm²", "family": "thinner and thicker dipole layers between amorphous silica and largely crystalline hafnia", "design": {"dopant": "P", "codopant": "Yb", "share": 50, "cations": 4}, "added_cations_1e14_per_cm2": {"P": 1.81, "Yb": 1.81}, "method": "Learned potentials made this structure. NEP89 quenched the two films, and PET-MAD relaxed them, and then, with every mass set to 25 u, melted the middle of the stack at 5000 K, held it at 3200 K for 4.5 ps, cooled it to 1400 K in 9 ps and then to 100 K, and relaxed it. r²SCAN in VASP at 420 eV (PAW, Γ point, dipole correction) then relaxed it for up to 12 steps, towards 0.12 eV/Å. Atoms tagged 0 stayed where the potentials put them, and those tagged 2 moved as one body. A threshold shift is the vacuum step of a blank, which is the same stack with a layer of HfO₂, less this stack's. The learned potential is poor for open 4f shells, so it melted Lu in place of Yb, and only the DFT relaxation tells the two apart. There Yb is trivalent, with its 4f electrons held in the core, so their levels are left out of the gap. In trials with P alone, at eight cations a cell, no chain of bonds joined the silica to the hafnia in 3 of 16 cells. The shift of such a cell is that of two separate faces with the oxide between them, and not of a bonded gate stack. Our DFT code has no PAW file of Eu, Gd or Yb with 4f in the core, so VASP calculated these cells. The undoped ones are our DFT code's. The blank's layer has as many cations as this one. What HSE06 adds to the blank is taken from a blank with eight. No cell was tested for whether bonds still join the silica to the hafnia.", "check_against_measurements": "At this dose the method failed its check. With La, Al and Y, mean shifts from the blank were 0.165 V off, where predicting no shift gives 0.166, though the three came out in the measured order. From the stack with no layer, which wasn't the check's zero, they were 0.05 V off. The measured values were interpolated or scaled from other doses, and the other elements and quantities are unchecked at this one. No measured shift was compared for P. No measured shift was compared for Yb.", "limits": "There is no silicon channel, gate metal or fixed charge, and the layer was put at the interface by hand. The potentials have no explicit long-range electrostatics. PET-MAD's energies favour large dipoles more than r²SCAN's do, so it probably exaggerates differences between layers. The slab's free faces can set its gap. The melt's height is fixed by an assumed volume for each oxide, which the added thickness mostly repeats.", "note": "This is one small glass. Its step scatters from glass to glass by 0.6 to 1.2 V, depending on the layer, so only the mean of many is a prediction. A state's shares are of its weight inside VASP's PAW spheres, and another division would give other shares.", "zero_of_the_shifts": "The blank only adds HfO₂ to HfO₂, which should shift nothing, yet its vacuum step lies 0.21 ± 0.05 V from that of the stack with no layer, for an unknown cause. So the zero of these shifts is unsure by about that much, and those from the blank were mostly more negative than the measured ones. This layer's mean shift is negative from the blank and positive from the stack with no layer, so the calculation doesn't show which way it moves a threshold.", "threshold_shift_of_all_cells_V": {"mean": -0.205, "standard_error": 0.078, "cells": 126, "mean_from_the_stack_with_no_layer": 0.014}, "r2SCAN": {"vacuum_step_hafnia_less_silica_eV": -0.295, "slab_gap_eV": 3.918, "highest_filled_state_shares": {"O": 0.94, "Si": 0.0, "Hf": 0.06, "P": 0.0, "Yb": 0.0}, "lowest_empty_state_shares": {"O": 0.12, "Si": 0.0, "Hf": 0.81, "P": 0.0, "Yb": 0.08}, "threshold_shift_V": -1.697, "largest_force_left_eV_per_angstrom": 0.089, "dopants": {"P": {"effective_coordination_number": 3.95, "oxygen_bond_angstrom": 1.535, "share_of_its_oxygens_on_Si": 0.0, "share_of_its_oxygens_on_Hf": 0.75}, "Yb": {"effective_coordination_number": 5.25, "oxygen_bond_angstrom": 2.205, "share_of_its_oxygens_on_Si": 0.17, "share_of_its_oxygens_on_Hf": 0.83}}, "Si_O_Si_bridges": 42, "oxygens_on_one_Si": 12, "O_O_bonds": 0}, "structure_from_the_learned_potentials": {"cell_angstrom": [10.5, 10.5, 28.0], "elements": "O O O Si O Si O Si O O O Si Si O Si O Si O O Si O O O Si Si O O O Si Si O Si O Si O Si O Si O Si O O Si O Si O O O O Si O O O O O O O O O O Si O Si O Si O O O O O Si O Hf Hf O Hf O O O O O O Hf O Hf Hf O Hf O Hf O O O O O Hf Hf Hf O O Hf O Hf O O O O Hf Hf O O O Hf O O O Hf O O Hf O O O Hf O O O O O O Hf O Hf O O O Hf O O Hf O O Hf O O O O O O P O O P Yb Yb O", "tags": "111010011010001111101001000000111001010101100100101101010011110010001110222112122122121111221112111212121121212122121122212221212111212212121221111111111111", "positions_angstrom": [[2.801, 5.6, 9.939], [3.789, 1.237, 15.194], [4.695, 0.182, 9.871], [3.048, 6.274, 8.493], [7.683, 4.367, 9.648], [3.704, 4.766, 6.028], [3.866, 1.414, 7.538], [4.067, 0.441, 13.777], [3.389, 8.877, 11.502], [5.513, 8.206, 5.413], [2.477, 7.054, 13.295], [8.765, 9.824, 6.346], [5.03, 0.634, 8.355], [2.208, 0.648, 5.589], [3.489, 10.391, 10.91], [8.069, 4.476, 14.001], [5.667, 7.232, 9.082], [1.021, 9.206, 12.678], [8.426, 1.724, 9.931], [8.962, 6.721, 6.537], [6.427, 4.181, 11.89], [8.94, 5.704, 7.817], [10.147, 10.12, 5.502], [7.84, 4.751, 12.439], [7.987, 1.631, 8.333], [7.657, 6.452, 5.566], [0.04, 3.918, 8.974], [5.44, 9.821, 7.464], [5.764, 9.775, 5.857], [8.961, 4.293, 8.613], [1.676, 4.417, 14.671], [7.155, 7.747, 11.701], [2.175, 0.096, 10.019], [3.611, 1.467, 5.938], [2.461, 5.691, 5.425], [5.992, 7.668, 14.504], [8.666, 0.412, 7.536], [9.181, 2.24, 11.266], [1.766, 6.825, 7.672], [0.911, 0.022, 9.022], [6.324, 6.992, 7.611], [0.273, 2.143, 11.009], [3.402, 4.196, 10.539], [6.371, 1.542, 8.405], [6.106, 6.777, 6.005], [8.937, 1.162, 12.472], [8.414, 3.063, 7.683], [5.112, 5.533, 5.602], [10.238, 9.906, 9.955], [1.471, 6.856, 6.063], [6.518, 8.104, 10.2], [3.592, 0.846, 12.256], [4.819, 0.511, 5.261], [4.639, 6.756, 14.818], [8.879, 8.308, 6.942], [4.84, 3.565, 9.998], [3.632, 4.993, 7.648], [3.628, 3.132, 5.616], [8.364, 8.775, 11.961], [0.703, 1.556, 8.535], [2.513, 8.577, 12.865], [6.028, 7.915, 12.877], [1.202, 9.896, 6.008], [1.726, 8.403, 5.528], [6.183, 4.423, 10.296], [1.096, 9.805, 7.612], [4.09, 7.516, 8.692], [7.354, 10.024, 5.529], [8.975, 3.732, 11.824], [2.404, 3.061, 9.984], [0.905, 2.717, 9.62], [10.402, 6.494, 5.795], [4.101, 9.388, 22.305], [9.358, 9.384, 22.317], [5.248, 0.636, 22.739], [2.539, 9.578, 18.585], [5.299, 2.071, 17.283], [0.322, 2.384, 20.92], [2.277, 6.486, 16.641], [5.574, 5.887, 20.92], [5.244, 4.138, 22.734], [7.39, 5.013, 16.843], [4.097, 5.885, 22.304], [8.104, 2.384, 20.734], [8.697, 5.736, 15.558], [1.439, 0.636, 21.202], [1.404, 4.21, 19.051], [0.367, 2.605, 18.537], [1.46, 0.716, 18.975], [3.32, 5.304, 13.876], [0.325, 9.385, 20.921], [8.099, 5.887, 20.733], [5.694, 0.471, 13.901], [1.53, 2.832, 16.627], [7.402, 7.104, 14.946], [1.434, 7.634, 21.198], [9.897, 9.896, 11.872], [3.796, 3.054, 16.498], [6.957, 7.402, 19.035], [2.808, 0.64, 22.677], [0.463, 7.559, 16.858], [0.001, 7.63, 22.732], [2.86, 5.886, 18.547], [5.244, 7.636, 22.735], [5.626, 5.875, 9.945], [6.766, 0.757, 19.109], [8.062, 0.636, 22.695], [3.734, 8.065, 16.28], [4.099, 2.385, 22.306], [2.013, 9.063, 16.7], [2.847, 5.882, 20.715], [3.9, 4.443, 17.86], [1.435, 4.134, 21.199], [2.853, 9.396, 20.717], [4.373, 4.042, 14.982], [5.579, 9.388, 20.925], [7.351, 2.444, 18.163], [4.343, 9.938, 17.588], [2.804, 4.137, 22.673], [9.356, 2.381, 22.316], [0.319, 5.882, 20.916], [9.168, 3.542, 18.506], [8.059, 7.636, 22.69], [6.689, 4.136, 21.216], [0.001, 4.132, 22.734], [4.148, 7.484, 18.138], [2.852, 2.383, 20.716], [9.819, 9.225, 17.286], [2.805, 7.638, 22.667], [9.27, 0.216, 15.3], [7.945, 5.669, 18.611], [7.328, 1.985, 15.992], [9.353, 5.882, 22.315], [1.564, 7.743, 19.001], [8.058, 4.135, 22.69], [8.108, 9.393, 20.734], [5.829, 0.602, 15.915], [0.005, 0.633, 22.737], [9.562, 6.31, 17.586], [6.694, 0.637, 21.219], [10.252, 6.98, 15.179], [5.578, 2.386, 20.926], [6.689, 7.637, 21.216], [3.457, 4.43, 12.132], [0.507, 2.197, 14.35], [5.557, 8.885, 15.553], [7.483, 10.005, 16.906], [7.899, 6.281, 11.895], [9.932, 3.874, 15.732], [9.012, 10.396, 16.763], [9.285, 1.157, 17.658], [6.709, 4.081, 19.14], [0.813, 3.331, 15.294], [8.799, 2.21, 14.504], [6.208, 9.274, 18.539], [3.333, 9.449, 14.034]]}, "structure_after_r2SCAN": {"cell_angstrom": [10.5, 10.5, 28.0], "elements": "O O O Si O Si O Si O O O Si Si O Si O Si O O Si O O O Si Si O O O Si Si O Si O Si O Si O Si O Si O O Si O Si O O O O Si O O O O O O O O O O Si O Si O Si O O O O O Si O Hf Hf O Hf O O O O O O Hf O Hf Hf O Hf O Hf O O O O O Hf Hf Hf O O Hf O Hf O O O O Hf Hf O O O Hf O O O Hf O O Hf O O O Hf O O O O O O Hf O Hf O O O Hf O O Hf O O Hf O O O O O O P O O P Yb Yb O", "tags": "111010011010001111101001000000111001010101100100101101010011110010001110222112122122121111221112111212121121212122121122212221212111212212121221111111111111", "positions_angstrom": [[2.779, 5.588, 9.925], [3.757, 1.125, 15.095], [4.702, 0.144, 9.853], [3.048, 6.274, 8.493], [7.639, 4.39, 9.578], [3.704, 4.766, 6.028], [3.866, 1.414, 7.538], [4.075, 0.334, 13.707], [3.398, 8.79, 11.416], [5.513, 8.206, 5.413], [2.509, 6.954, 13.241], [8.765, 9.824, 6.346], [5.03, 0.634, 8.355], [2.208, 0.648, 5.589], [3.485, 10.319, 10.862], [8.103, 4.316, 13.856], [5.669, 7.23, 9.078], [1.064, 9.139, 12.613], [8.447, 1.708, 9.9], [8.962, 6.721, 6.537], [6.434, 4.109, 11.813], [8.94, 5.704, 7.817], [10.147, 10.12, 5.502], [7.862, 4.685, 12.318], [7.987, 1.631, 8.333], [7.657, 6.452, 5.566], [0.04, 3.918, 8.974], [5.44, 9.821, 7.464], [5.764, 9.775, 5.857], [8.961, 4.293, 8.613], [1.671, 4.216, 14.461], [7.204, 7.707, 11.622], [2.185, 0.067, 9.974], [3.611, 1.467, 5.938], [2.461, 5.691, 5.425], [6.058, 7.52, 14.353], [8.666, 0.412, 7.536], [9.22, 2.213, 11.216], [1.766, 6.825, 7.672], [0.892, 0.011, 9.026], [6.324, 6.992, 7.611], [0.314, 2.109, 10.986], [3.403, 4.171, 10.478], [6.371, 1.542, 8.405], [6.106, 6.777, 6.005], [8.925, 1.14, 12.404], [8.414, 3.063, 7.683], [5.112, 5.533, 5.602], [10.236, 9.914, 9.995], [1.471, 6.856, 6.063], [6.587, 8.102, 10.126], [3.576, 0.754, 12.211], [4.819, 0.511, 5.261], [4.721, 6.582, 14.634], [8.879, 8.308, 6.942], [4.83, 3.568, 9.887], [3.632, 4.993, 7.648], [3.628, 3.132, 5.616], [8.425, 8.713, 11.917], [0.678, 1.538, 8.516], [2.535, 8.468, 12.782], [6.042, 7.879, 12.75], [1.202, 9.896, 6.008], [1.726, 8.403, 5.528], [6.159, 4.416, 10.24], [1.096, 9.805, 7.612], [4.09, 7.516, 8.692], [7.354, 10.024, 5.529], [9.019, 3.743, 11.64], [2.416, 3.04, 9.904], [0.91, 2.705, 9.588], [10.402, 6.494, 5.795], [4.069, 9.132, 21.997], [9.326, 9.127, 22.009], [5.216, 0.379, 22.431], [2.574, 9.358, 18.312], [5.293, 1.921, 17.155], [0.29, 2.127, 20.612], [2.355, 6.293, 16.328], [5.541, 5.631, 20.612], [5.212, 3.882, 22.426], [7.372, 4.947, 16.562], [4.065, 5.628, 21.996], [8.072, 2.127, 20.426], [8.761, 5.598, 15.352], [1.407, 0.379, 20.894], [1.402, 3.976, 18.761], [0.372, 2.364, 18.286], [1.464, 0.472, 18.694], [3.321, 5.177, 13.824], [0.292, 9.129, 20.614], [8.067, 5.631, 20.425], [5.698, 0.339, 13.85], [1.552, 2.631, 16.411], [7.5, 6.978, 14.696], [1.402, 7.378, 20.89], [9.916, 9.866, 11.913], [3.806, 2.894, 16.376], [6.94, 7.125, 18.752], [2.776, 0.384, 22.37], [0.501, 7.362, 16.605], [-0.031, 7.373, 22.424], [2.858, 5.728, 18.294], [5.211, 7.379, 22.428], [5.598, 5.891, 9.974], [6.723, 0.448, 18.83], [8.03, 0.379, 22.388], [3.72, 7.919, 15.993], [4.066, 2.128, 21.999], [2.004, 8.868, 16.442], [2.815, 5.626, 20.407], [3.948, 4.317, 17.689], [1.403, 3.877, 20.892], [2.821, 9.14, 20.409], [4.37, 3.891, 14.866], [5.547, 9.132, 20.617], [7.375, 2.171, 18.049], [4.336, 9.815, 17.308], [2.772, 3.88, 22.365], [9.324, 2.125, 22.009], [0.287, 5.626, 20.609], [9.175, 3.311, 18.243], [8.026, 7.38, 22.382], [6.657, 3.88, 20.908], [-0.031, 3.876, 22.426], [4.083, 7.423, 17.923], [2.819, 2.127, 20.408], [9.835, 8.99, 16.987], [2.773, 7.381, 22.36], [9.258, 0.031, 15.055], [7.979, 5.427, 18.334], [7.337, 1.774, 15.922], [9.321, 5.625, 22.008], [1.536, 7.497, 18.698], [8.026, 3.878, 22.382], [8.076, 9.137, 20.426], [5.809, 0.426, 15.849], [-0.027, 0.376, 22.429], [9.608, 6.105, 17.329], [6.661, 0.38, 20.911], [10.32, 6.801, 14.916], [5.546, 2.129, 20.618], [6.656, 7.38, 20.909], [3.483, 4.359, 12.068], [0.472, 2.012, 14.17], [5.604, 8.684, 15.445], [7.508, 9.776, 16.669], [7.908, 6.223, 11.799], [9.961, 3.707, 15.561], [9.021, 10.17, 16.513], [9.324, 0.901, 17.433], [6.724, 3.859, 18.853], [0.824, 3.139, 15.098], [8.76, 2.084, 14.435], [6.171, 8.957, 18.241], [3.386, 9.31, 13.96]]}, "run_times": ["melt and quench of 2 cells with the learned potential PET-MAD, 64 runs (156 atoms): 1,892 to 5,159 s each on 4 vCPUs (AMD EPYC, Intel Xeon).", "r²SCAN relaxation in VASP, 128 runs (156 atoms): 728 to 9,802 s each on 16 vCPUs (AMD EPYC, Intel Xeon).", "HSE06 single point in VASP, 4 runs (156 atoms): 1,035 to 1,265 s each on 16 vCPUs (AMD EPYC, Intel Xeon)."]}